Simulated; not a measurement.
{"material": "amorphous SiO₂/largely crystalline HfO₂ with an oxide layer of 50% V and 50% Zr", "family": "dipole layers between amorphous silica and largely crystalline hafnia", "design": {"dopant": "V", "codopant": "Zr", "share": 50}, "added_cations_1e14_per_cm2": {"V": 3.63, "Zr": 3.63}, "method": "Learned potentials made this structure. NEP89 quenched the two films, and PET-MAD relaxed them, and then, with every mass set to 25 u, melted the middle of the stack at 5000 K, held it at 3200 K for 4.5 ps, cooled it to 1400 K in 9 ps and then to 100 K, and relaxed it. r²SCAN at 500 eV (PAW, Γ point, dipole correction) then relaxed it for up to 12 steps, towards 0.12 eV/Å. Atoms tagged 0 stayed where the potentials put them, and those tagged 2 moved as one body. The undoped stacks' and crystalline oxides' values were calculated beforehand in the DFT code, with the same PAW files. A threshold shift is the vacuum step of a blank, which is the same stack with a layer of HfO₂, less this stack's.", "check_against_measurements": "This method missed its check: for six elements, differences between mean shifts were 0.32 V off, where 0.25 was allowed and predicting no change gives 0.44. That supports a large change's direction, and not its size. The other quantities are unchecked. No measured shift was compared for V. No measured shift was compared for Zr.", "limits": "There is no silicon channel, gate metal or fixed charge, and the layer was put at the interface by hand. The potentials have no explicit long-range electrostatics. PET-MAD's energies favour large dipoles more than r²SCAN's do, so it probably exaggerates differences between layers. The slab's free faces can set its gap. The melt's height is fixed by an assumed volume for each oxide, which the added thickness mostly repeats.", "note": "This is one small glass. Its step scatters from glass to glass by 0.6 to 1.2 V, depending on the layer, so only the mean of many is a prediction. A state's shares are as the DFT code divides it among the atoms, and another division would give other shares.", "zero_of_the_shifts": "The blank only adds HfO₂ to HfO₂, which should shift nothing, yet its vacuum step lies 0.26 ± 0.05 V from that of the stack with no layer, for an unknown cause. So the zero of these shifts is unsure by about that much, and those from the blank were mostly more negative than the measured ones. This layer's mean shift is negative from the blank and positive from the stack with no layer, so the calculation doesn't show which way it moves a threshold.", "threshold_shift_of_all_cells_V": {"mean": -0.211, "standard_error": 0.069, "cells": 127, "mean_from_the_stack_with_no_layer": 0.052}, "r2SCAN": {"vacuum_step_hafnia_less_silica_eV": -0.788, "slab_gap_eV": 2.628, "highest_filled_state_shares": {"Si": 0.0, "O": 0.94, "Hf": 0.05, "Zr": 0.0, "V": 0.0}, "lowest_empty_state_shares": {"Si": 0.0, "O": 0.28, "Hf": 0.02, "Zr": 0.03, "V": 0.67}, "threshold_shift_V": -0.608, "largest_force_left_eV_per_angstrom": 0.09, "dopants": {"V": {"effective_coordination_number": 3.89, "oxygen_bond_angstrom": 1.705, "share_of_its_oxygens_on_Si": 0.06, "share_of_its_oxygens_on_Hf": 0.5}, "Zr": {"effective_coordination_number": 5.06, "oxygen_bond_angstrom": 2.061, "share_of_its_oxygens_on_Si": 0.2, "share_of_its_oxygens_on_Hf": 0.4}}, "Si_O_Si_bridges": 46, "oxygens_on_one_Si": 4, "O_O_bonds": 0}, "structure_from_the_learned_potentials": {"cell_angstrom": [10.5, 10.5, 30.0], "elements": "Si O O Si O O O O O O O O O O Si O O O O Si O Si O Si O O O Si O O Si O Si Si O O O O O Si O O Si Si Si Si Si O O O O O O Si Si O O O Si Si Si Si O O O O O O Si Si O O O O Hf O O Hf Hf O O Hf O O O O O Hf Hf O O Hf Hf O O Hf O O O O O Hf O O O Hf Hf Hf O O Hf O O O Hf O O O O O O O O Hf O Hf Hf Hf Hf O O O O O O O O Hf Hf Hf Hf O O O O O O O Zr V O O O O Zr Zr O O O V O O O O Zr O O O V V", "tags": "10011111001101001000000010101101100110010001010000011001001111001111100122122122222111111222112121112121222112121222112211221121211122121222111111111111111111111111111111", "positions_angstrom": [[5.552, 5.431, 10.14], [6.033, 1.217, 6.502], [3.886, 8.082, 8.818], [3.192, 4.399, 12.061], [1.197, 1.199, 12.147], [0.054, 6.681, 11.85], [10.216, 0.452, 9.992], [6.847, 4.551, 10.544], [4.447, 2.524, 8.229], [1.002, 2.716, 5.466], [3.373, 2.836, 12.504], [7.483, 2.245, 11.282], [8.086, 0.843, 8.188], [1.58, 7.912, 10.029], [3.244, 1.565, 8.759], [6.092, 9.52, 8.034], [1.584, 4.513, 11.762], [9.304, 9.105, 8.237], [6.905, 5.936, 6.231], [1.547, 9.244, 6.069], [5.449, 5.414, 8.481], [9.769, 4.477, 8.698], [0.288, 3.91, 7.598], [2.596, 6.413, 6.192], [6.416, 0.248, 12.558], [10.462, 9.365, 5.79], [7.791, 10.149, 10.321], [6.982, 0.121, 7.205], [3.551, 5.262, 13.353], [4.167, 4.819, 10.794], [2.14, 1.703, 6.08], [9.288, 4.295, 11.771], [6.376, 7.443, 12.377], [4.805, 9.402, 9.006], [7.857, 9.764, 6.136], [8.901, 3.322, 9.41], [2.354, 7.724, 12.635], [8.753, 5.523, 8.008], [1.642, 5.239, 5.594], [2.775, 1.504, 11.852], [5.622, 3.816, 6.33], [9.032, 7.354, 6.173], [8.516, 5.862, 6.444], [7.61, 0.684, 11.537], [4.952, 2.414, 6.678], [0.02, 0.253, 11.592], [9.152, 8.893, 6.602], [4.192, 6.049, 6.173], [2.104, 0.169, 5.528], [2.278, 7.878, 5.487], [9.487, 4.816, 5.583], [2.82, 1.796, 10.266], [0.308, 9.223, 11.946], [5.515, 5.344, 6.845], [2.284, 7.912, 8.57], [5.2, 9.648, 10.538], [2.138, 6.531, 7.747], [2.01, 1.713, 7.716], [8.926, 10.374, 9.169], [1.139, 7.862, 11.604], [0.147, 5.148, 11.372], [8.13, 3.641, 10.8], [3.814, 0.082, 8.596], [1.738, 9.137, 7.673], [0.167, 5.242, 9.765], [9.045, 0.516, 12.336], [5.926, 6.852, 10.898], [3.69, 0.253, 12.361], [5.036, 9.899, 12.113], [0.465, 4.179, 6.008], [3.65, 2.209, 5.731], [5.127, 8.467, 12.854], [7.289, 10.009, 24.468], [2.041, 2.998, 24.485], [7.296, 8.188, 20.346], [2.041, 10.003, 24.473], [4.485, 6.495, 24.534], [10.131, 6.458, 19.32], [5.914, 2.998, 22.994], [9.729, 3.002, 24.531], [7.289, 3.006, 24.462], [0.668, 10.004, 23.002], [9.73, 6.505, 24.525], [0.711, 6.139, 14.406], [0.893, 8.047, 19.378], [8.933, 8.139, 18.987], [2.282, 5.656, 16.23], [4.944, 2.889, 19.076], [7.561, 3.334, 16.802], [2.041, 6.505, 24.484], [4.485, 2.993, 24.529], [0.671, 3.005, 23.011], [2.424, 4.945, 20.53], [6.375, 1.856, 16.434], [10.054, 4.753, 22.716], [2.553, 8.505, 20.46], [2.077, 8.251, 22.522], [8.641, 6.44, 20.67], [3.449, 1.474, 18.406], [6.35, 9.917, 20.94], [7.326, 8.253, 22.517], [10.144, 3.079, 19.25], [10.052, 8.254, 22.71], [6.198, 6.527, 20.73], [2.08, 4.756, 22.529], [8.584, 8.254, 24.099], [3.333, 1.246, 24.107], [7.414, 1.176, 20.458], [9.018, 4.758, 18.772], [7.327, 4.761, 22.513], [2.305, 1.264, 20.374], [4.484, 9.996, 24.532], [6.758, 8.928, 18.248], [9.73, 10.004, 24.525], [8.58, 1.253, 24.096], [7.324, 1.254, 22.51], [6.231, 4.488, 15.632], [3.348, 6.654, 20.279], [10.053, 1.256, 22.712], [4.797, 1.246, 22.71], [3.553, 10.193, 20.565], [6.457, 6.222, 13.456], [4.803, 4.75, 22.719], [3.333, 8.245, 24.107], [0.708, 1.29, 18.951], [8.379, 8.357, 17.018], [8.581, 4.753, 24.099], [10.409, 9.828, 19.131], [5.915, 9.999, 22.999], [8.638, 2.929, 20.555], [8.864, 2.093, 17.967], [1.176, 4.88, 18.838], [2.077, 1.258, 22.522], [4.801, 8.247, 22.716], [6.09, 3.041, 20.851], [7.29, 6.504, 24.478], [1.661, 8.202, 15.566], [0.671, 6.504, 23.007], [5.92, 6.5, 23.004], [3.336, 4.746, 24.112], [7.474, 4.751, 20.321], [0.793, 6.127, 20.967], [4.231, 10.081, 16.503], [3.458, 3.098, 20.448], [10.057, 6.868, 17.122], [7.278, 6.839, 16.187], [6.486, 4.126, 18.557], [0.937, 3.043, 20.867], [2.842, 6.789, 14.369], [0.288, 7.258, 15.552], [9.651, 10.016, 17.249], [7.28, 9.69, 15.708], [1.004, 3.196, 16.879], [9.369, 8.173, 15.012], [6.037, 0.036, 17.156], [10.159, 1.451, 16.314], [1.023, 10.084, 20.913], [2.176, 9.656, 18.348], [9.02, 2.953, 15.58], [2.084, 4.428, 17.318], [8.839, 10.366, 20.218], [3.636, 4.076, 17.928], [9.753, 0.396, 14.71], [6.092, 1.193, 18.917], [8.426, 9.642, 14.047], [4.626, 6.871, 15.404], [1.714, 0.808, 16.179], [7.706, 8.329, 12.568], [2.836, 0.258, 17.283], [6.127, 6.096, 15.194]]}, "structure_after_r2SCAN": {"cell_angstrom": [10.5, 10.5, 30.0], "elements": "Si O O Si O O O O O O O O O O Si O O O O Si O Si O Si O O O Si O O Si O Si Si O O O O O Si O O Si Si Si Si Si O O O O O O Si Si O O O Si Si Si Si O O O O O O Si Si O O O O Hf O O Hf Hf O O Hf O O O O O Hf Hf O O Hf Hf O O Hf O O O O O Hf O O O Hf Hf Hf O O Hf O O O Hf O O O O O O O O Hf O Hf Hf Hf Hf O O O O O O O O Hf Hf Hf Hf O O O O O O O Zr V O O O O Zr Zr O O O V O O O O Zr O O O V V", "tags": "10011111001101001000000010101101100110010001010000011001001111001111100122122122222111111222112121112121222112121222112211221121211122121222111111111111111111111111111111", "positions_angstrom": [[5.546, 5.357, 10.135], [6.033, 1.217, 6.502], [3.886, 8.082, 8.818], [3.192, 4.3, 12.027], [1.187, 1.138, 12.154], [0.084, 6.622, 11.868], [10.201, 0.412, 10.028], [6.832, 4.461, 10.533], [4.447, 2.524, 8.229], [1.002, 2.716, 5.466], [3.378, 2.749, 12.503], [7.551, 2.179, 11.308], [8.086, 0.843, 8.188], [1.613, 7.882, 10.051], [3.244, 1.565, 8.759], [6.092, 9.52, 8.034], [1.591, 4.428, 11.724], [9.304, 9.105, 8.237], [6.905, 5.936, 6.231], [1.547, 9.244, 6.069], [5.449, 5.414, 8.481], [9.769, 4.477, 8.698], [0.288, 3.91, 7.598], [2.596, 6.413, 6.192], [6.393, 0.194, 12.56], [10.462, 9.365, 5.79], [7.786, 10.12, 10.332], [6.982, 0.121, 7.205], [3.57, 5.155, 13.316], [4.162, 4.72, 10.76], [2.14, 1.703, 6.08], [9.295, 4.252, 11.768], [6.357, 7.346, 12.384], [4.805, 9.402, 9.006], [7.857, 9.764, 6.136], [8.907, 3.307, 9.397], [2.364, 7.625, 12.695], [8.753, 5.523, 8.008], [1.642, 5.239, 5.594], [2.762, 1.428, 11.846], [5.622, 3.816, 6.33], [9.032, 7.354, 6.173], [8.516, 5.862, 6.444], [7.622, 0.619, 11.584], [4.952, 2.414, 6.678], [0.011, 0.178, 11.623], [9.152, 8.893, 6.602], [4.192, 6.049, 6.173], [2.104, 0.169, 5.528], [2.278, 7.878, 5.487], [9.487, 4.816, 5.583], [2.799, 1.762, 10.264], [0.345, 9.157, 11.964], [5.515, 5.344, 6.845], [2.284, 7.912, 8.57], [5.216, 9.602, 10.534], [2.138, 6.531, 7.747], [2.01, 1.713, 7.716], [8.913, 10.362, 9.181], [1.178, 7.798, 11.631], [0.158, 5.096, 11.374], [8.141, 3.587, 10.799], [3.814, 0.082, 8.596], [1.738, 9.137, 7.673], [0.161, 5.233, 9.77], [9.043, 0.394, 12.386], [5.901, 6.767, 10.907], [3.67, 0.164, 12.334], [5.035, 9.831, 12.108], [0.465, 4.179, 6.008], [3.65, 2.209, 5.731], [5.132, 8.396, 12.845], [7.292, 9.626, 24.514], [2.044, 2.615, 24.531], [7.299, 7.824, 20.392], [2.044, 9.62, 24.519], [4.487, 6.112, 24.58], [10.119, 6.094, 19.358], [5.916, 2.615, 23.04], [9.731, 2.619, 24.577], [7.291, 2.623, 24.507], [0.671, 9.621, 23.047], [9.733, 6.122, 24.571], [0.73, 5.873, 14.391], [0.897, 7.667, 19.382], [8.926, 7.775, 19.008], [2.275, 5.301, 16.228], [4.946, 2.528, 19.126], [7.557, 3.05, 16.856], [2.044, 6.122, 24.53], [4.487, 2.61, 24.575], [0.673, 2.622, 23.056], [2.407, 4.554, 20.57], [6.306, 1.618, 16.526], [10.056, 4.37, 22.762], [2.538, 8.103, 20.511], [2.08, 7.868, 22.567], [8.64, 6.077, 20.71], [3.455, 1.109, 18.436], [6.347, 9.536, 20.983], [7.328, 7.87, 22.562], [10.124, 2.705, 19.322], [10.055, 7.871, 22.756], [6.201, 6.165, 20.768], [2.083, 4.373, 22.574], [8.586, 7.87, 24.144], [3.336, 0.863, 24.152], [7.407, 0.786, 20.512], [9.011, 4.383, 18.818], [7.33, 4.378, 22.558], [2.314, 0.873, 20.422], [4.487, 9.613, 24.578], [6.772, 8.647, 18.267], [9.733, 9.62, 24.57], [8.583, 0.87, 24.141], [7.327, 0.871, 22.556], [6.292, 4.25, 15.62], [3.339, 6.257, 20.347], [10.055, 0.874, 22.757], [4.8, 0.864, 22.756], [3.54, 9.795, 20.616], [6.433, 6.108, 13.45], [4.805, 4.366, 22.765], [3.336, 7.862, 24.153], [0.693, 0.926, 19.002], [8.374, 8.083, 17.059], [8.583, 4.37, 24.144], [10.418, 9.457, 19.175], [5.917, 9.616, 23.045], [8.63, 2.55, 20.608], [8.845, 1.749, 17.995], [1.169, 4.546, 18.848], [2.08, 0.875, 22.568], [4.804, 7.864, 22.762], [6.086, 2.674, 20.891], [7.293, 6.122, 24.523], [1.617, 7.884, 15.671], [0.674, 6.121, 23.053], [5.922, 6.116, 23.05], [3.339, 4.364, 24.158], [7.464, 4.389, 20.371], [0.786, 5.761, 21.0], [4.228, 9.758, 16.522], [3.455, 2.706, 20.498], [10.006, 6.509, 17.122], [7.235, 6.633, 16.158], [6.467, 3.799, 18.612], [0.934, 2.687, 20.905], [2.822, 6.601, 14.403], [0.248, 6.934, 15.58], [9.666, 9.685, 17.288], [7.317, 9.475, 15.74], [1.027, 2.842, 16.918], [9.37, 7.895, 15.025], [6.027, -0.248, 17.185], [10.168, 1.16, 16.369], [1.02, 9.692, 20.951], [2.165, 9.316, 18.392], [9.016, 2.646, 15.636], [2.088, 4.094, 17.343], [8.834, 9.984, 20.259], [3.622, 3.759, 18.008], [9.829, 0.121, 14.728], [6.095, 0.841, 18.974], [8.47, 9.42, 14.087], [4.599, 6.607, 15.44], [1.705, 0.46, 16.203], [7.7, 8.212, 12.551], [2.822, -0.092, 17.308], [6.111, 5.856, 15.178]]}, "run_times": ["melt and quench of 2 cells with the learned potential PET-MAD, 64 runs (170 atoms): 2,926 to 6,431 s each on 4 vCPUs (AMD EPYC, Intel Xeon).", "r²SCAN relaxation, 128 runs (170 atoms): 110 to 1,240 s each on 16 vCPUs (AMD EPYC, Intel Xeon).", "HSE06 single point, 3 runs (170 atoms): 637 to 2,384 s each on 16 vCPUs (AMD EPYC, Intel Xeon)."]}